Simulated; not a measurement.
{"formula": "Ag2Te3", "space_group": "R-3m", "property": "relaxed structure and formation energy", "method": {"name": "r²SCAN+rVV10", "program": "dft", "known_error": "On compounds with a large volume per atom in our tests, it missed measured formation enthalpies by 0.06 eV per atom and volumes by 1.7% on average. Its competing phases and elements may have used any of our builds. Put on one zero, their energies agreed within 0.13 meV per atom in nine of ten, but about one magnetic run in fifty ended in another state."}, "notes": ["A learned potential took the relaxation's first steps, and DFT finished it. No distortion of lower symmetry was looked for, except any that an order of spins or orbitals brings, so the crystal may be unstable against one.", "The values with spin–orbit coupling rest on a further run, with no atom moved. All the others leave it out.", "The hull is built from a list of measured and predicted phases of these elements, in the same method. Most of those were relaxed by a learned potential and then loosely by DFT, which in a few left the potential's cell as it was.", "In our tests the cohesive energies of 22 transition metals missed by 0.4 eV per atom on average, and a compound carries its elements' errors in proportion.", "The states at the Fermi level are averaged over about 0.1 eV.", "A label such as Te1 counts that element's sites, in the structure's order.", "The formation energy is relative to fcc Ag and trigonal Te.", "Our list of phases has no other structure of this formula, so none was compared."], "values": {"formation_energy_eV_per_atom": 0.01, "energy_above_hull_meV_per_atom": 59, "cohesive_energy_eV_per_atom": 2.76, "band_gap_eV": 0.0, "states_at_fermi_level_per_eV_per_atom": 0.53, "unenhanced_sommerfeld_coefficient_mJ_per_K2_per_mol_of_atoms": 1.25, "density_g_per_cm3": 7.82, "volume_Å3_per_atom": 25.4, "magnetic_order": "none", "formation_energy_with_spin_orbit_eV_per_atom": 0.009, "band_gap_with_spin_orbit_eV": 0.0, "states_at_fermi_level_with_spin_orbit_per_eV_per_atom": 0.57, "dimensions_of_bonding": 3, "is_polar": false, "nearest_neighbours_Å": {"Ag–Te": 2.86}, "neighbours": {"Ag": "6 Te (3 at 2.86 and 3 at 2.91 Å) [AgTe₆ octahedron, angles 88 to 94°]", "Te1": "6 Ag at 2.91 Å", "Te2": "3 Ag at 2.86 Å and 3 Te at 3.18 Å"}, "lowest_mixture_of_other_formulas": [{"formula": "Ag2Te", "space_group": "P2_1/c", "share_of_atoms": 0.6, "formation_energy_eV_per_atom": -0.081, "structure_is_from": "the Materials Project"}, {"formula": "Te", "share_of_atoms": 0.4}], "energy_above_that_mixture_meV_per_atom": 59}, "structure": {"cell": {"a": 4.167, "c": 25.335}, "sites": [["Ag", "6c", 0, 0, 0.3982], ["Te", "3a", 0, 0, 0], ["Te", "6c", 0, 0, 0.2076]], "relaxed_in": "r²SCAN+rVV10", "before_relaxation": {"source": "a calculated one from the Alexandria database", "space_group": "R-3m", "cell": {"a": 4.278, "c": 24.866}, "sites": [["Ag", "6c", 0, 0, 0.398], ["Te", "3a", 0, 0, 0], ["Te", "6c", 0, 0, 0.2079]]}}, "notes_on_the_results": {"notes": ["Through its 6 Te, Ag shares edges with 9 Ag, and corners with 3 Ag (Ag–Te–Ag 180°).", "No lower state came from starting with parallel spins."]}, "run_times": {"relaxation_and_ground_state": ["The learned potential PET-MAD, first guess at the structure, which DFT may not use (5 atoms): 13 s on 4 vCPUs (AMD EPYC).", "r²SCAN+rVV10 single point, 5 runs (5 atoms): from 7 s (100 k-points, spin-polarised) to 13 s (722 k-points) on 4 vCPUs (AMD EPYC), summing to 52 s.", "r²SCAN+rVV10 relaxation, 2 runs (5 atoms, 5 steps): 8 s (722 k-points) and 14 s (392 k-points) on 16 vCPUs.", "r²SCAN+rVV10 single point with band energies (5 atoms, 432 k-points, bands at 208 k-points): 8 s on 16 vCPUs (AMD EPYC).", "r²SCAN+rVV10 single point with density of states (5 atoms, 196 k-points, 1,568-point k-mesh for the density of states): 15 s on 4 vCPUs (AMD EPYC).", "r²SCAN+rVV10+SOC single point with density of states (5 atoms, 196 k-points, 1,568-point k-mesh for the density of states): 13 s on 16 vCPUs (AMD EPYC).", "Together these used 17 vCPU-minutes."]}}